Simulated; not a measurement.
{"formula": "Y5SnGe2", "space_group": "I4/mcm", "property": "orbital make-up of the electronic states", "method": {"name": "r²SCAN, with Löwdin's projections of the states", "program": "our DFT code", "known_error": "In our tests on 61 crystals, our DFT code and VASP agreed within 0.05 eV on a centre and 1 point on a share nine times in ten, but another choice of orbitals often changes a share by 10 to 60% of itself, and typically moves a centre by 0.1 eV, or by 0.3 for an early metal's d and 0.7 for a metal's p."}, "notes": ["Our DFT code projects the states on free atoms' orbitals, made orthogonal by Löwdin's method, and our own script averages over energy, so counts and shares are approximate.", "A shell's centre is the mean energy of the middle 80% of its filled states, over all its element's atoms, and its marks are the means around their 10% and 90% points. Its count includes its share of the bonds, so a formally empty shell has one too.", "Energies are from the Fermi level, and states are counted down to −17 eV. A shell may have gaps between its marks, so its centre is a mean and needn't be a level. Weight in a distant band can pull a mark far out, and the centre too.", "Densities of states are of both spins, and are converged to about 5%, except beside narrow peaks and in dips. Those at the Fermi level are averaged over about 0.1 eV, so beside a steep edge they take in its tail.", "The rest of the states lies in shells that aren't named, such as most elements' outer s, or in no orbital, as between the atoms. Most metals' empty p shells aren't projected on, so their neighbours' counts and shares take in part of that weight.", "The d shell of Y is wide enough to take in part of the neighbours' states, so its weight in the filled states and at the Fermi level can be too high.", "These states are calculated without spin–orbit coupling, which would split Sn 5p."], "caution": "The crystal's structure or ground state is in some doubt; see the notes after the results.", "structure": {"cell": {"a": 7.9, "c": 13.57}, "sites": [["Y", "4c", 0, 0, 0], ["Y", "16l", 0.1559, 0.6559, 0.1411], ["Sn", "4a", 0, 0, 0.25], ["Ge", "8h", 0.3505, 0.8505, 0]], "relaxed_in": "r²SCAN", "starting_structure": "a calculated one from the Alexandria database"}, "values": {"filled_shells": {"Y 4d": {"electrons_per_atom": 2.0, "centre_eV": -1.88, "lower_mark_eV": -6.0, "upper_mark_eV": -0.3}, "Sn 5s": {"electrons_per_atom": 1.4, "centre_eV": -7.58, "lower_mark_eV": -7.7, "upper_mark_eV": -6.4}, "Sn 5p": {"electrons_per_atom": 3.3, "centre_eV": -2.18, "lower_mark_eV": -3.6, "upper_mark_eV": -1.3}, "Ge 4s": {"electrons_per_atom": 1.4, "centre_eV": -8.51, "lower_mark_eV": -9.2, "upper_mark_eV": -6.7}, "Ge 4p": {"electrons_per_atom": 3.2, "centre_eV": -2.29, "lower_mark_eV": -3.7, "upper_mark_eV": -1.0}}, "states_at_the_fermi_level_per_eV_per_atom": 0.65, "mean_states_per_eV_per_atom_in_ranges_from_the_fermi_level": {"−1.5 to 0 eV": 0.57, "−0.3 to 0 eV": 0.64, "0 to 0.3 eV": 0.86, "0 to 1.5 eV": 0.79}, "shares_at_the_fermi_level_percent": {"Y 4d": 84, "Ge 4p": 6, "Sn 5p": 2, "the rest": 8}, "states_at_the_fermi_level_per_eV_per_atom_of_its_element": {"Y 4d": 0.87, "Sn 5s": 0.008, "Sn 5p": 0.082, "Ge 4s": 0.01, "Ge 4p": 0.16}}, "ground_state": {"method": "r²SCAN", "program": "our DFT code", "energy_above_hull_meV_per_atom": 31, "magnetic_order": "ferromagnetic", "kind_of_order_is_decided_in_this_method": false}, "notes_on_the_results": {"notes": ["Within 1.5 eV of the Fermi level the density of states, per eV and atom and averaged over about 0.1 eV, is highest (1.15) at +0.45 eV. It stays above half of that from −0.42 to +1.08 eV. Within 1.5 eV of the Fermi level it is lowest (0.22) at −0.75 eV.", "The remaining notes are on the crystal's structure and ground state.", "The magnetic order is undecided, since the lowest states are too close to rank with confidence. DFT often gives a metal weak moments that the real one lacks, so this one's may not be real."]}, "run_times": {"this_property": ["Our DFT code, r²SCAN single point with density of states (16 atoms, 6×6×6 k-mesh, 10×10×10 k-mesh for the density of states, spin-polarised): 4.0 min on 16 vCPUs (Intel Xeon)."]}}